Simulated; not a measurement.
{"formula": "KAuF4", "space_group": "I4/mcm", "property": "Mössbauer parameters", "of": {"nucleus": "197Au"}, "method": {"name": "r²SCAN", "program": "dft", "known_error": "Those of linear gold(I) were 11 to 38% too small, and those of square-planar gold(III) up to 1.9 mm/s off, most of all where the measured one is near zero."}, "notes": ["Spin–orbit coupling is left out, which can move the gradients at and beside Au. In our tests it moved some heavy elements' by next to nothing, and Bi's in Bi₂Se₃ by over half.", "The remaining notes are on the crystal's structure and ground state.", "In our tests on compounds of Rh, Ir, Pd, Pt or Au with oxygen or a halogen, the gap in r²SCAN was typically 30 to 50% narrower than HSE06's, which may itself be too wide.", "With spin–orbit coupling a gap in r²SCAN is usually too narrow, so it needn't be nearer the real one than the gap without."], "values": {"sites": {"Au": {"isomer_shift_mm_per_s": null, "quadrupole_splitting_mm_per_s": -1.94, "Vzz_1e21_V_per_m2": -18.3, "asymmetry": 0.09, "Vzz_axis": "at right angles to c"}}}, "structure": {"cell": {"a": 5.983, "c": 11.408}, "sites": [["K", "4a", 0, 0, 0.25], ["Au", "4d", 0, 0.5, 0], ["F", "16l", 0.1631, 0.6631, 0.1187]], "relaxed_in": "r²SCAN", "starting_structure": "a measured one from the Crystallography Open Database"}, "ground_state": {"method": "r²SCAN", "program": "dft", "energy_above_hull_meV_per_atom": 0, "magnetic_order": "none"}, "notes_on_the_results": {"notes": ["The parameters are for atoms at rest. Velocities are for the γ ray of 77.3 keV. The splitting has the sign of eQVzz, for the ground level's tabulated quadrupole moment Q of +547 mb (Stone, IAEA, INDC(NDS)-0833, 2021).", "At Au the isomer shift comes out as −0.45 mm/s.", "By Löwdin's projections in the DFT code, Au's d orbitals hold 8.81 electrons, and dxy + dx²−y² − (dxz + dyz)/2 − dz² is −0.91, with z along the axis of Vzz. These counts move charge from anions to cations, so they compare only between sites with like neighbours, and to about 0.03 electron. A positive imbalance makes Vzz more positive, but uneven p orbitals, which aren't counted, often outweigh it.", "The isomer shift is against a source in Pt, from the density at the nucleus by a straight line that is fitted to the measured shifts of 12 sites. It misses those by nearly a fifth of their range, so the shift isn't given as a value."]}, "run_times": {"this_property": ["r²SCAN single point with electric field gradients (12 atoms, 200 k-points): 10 s on 4 vCPUs (Intel Xeon).", "r²SCAN single point (12 atoms, 200 k-points): 10 s on 4 vCPUs (AMD EPYC).", "Together these used 80 vCPU-seconds."]}}